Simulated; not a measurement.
{"formula": "Ca3NiSn4", "space_group": "Pmmn", "property": "Mössbauer parameters", "of": {"nucleus": "119Sn"}, "method": {"name": "r²SCAN", "program": "dft", "known_error": "In our tests its isomer shifts missed 27 measured ones by 0.12 mm/s on average, and its splittings were typically a quarter off, and too large for tin(II)."}, "notes": ["The parameters are for atoms at rest. Velocities are for the γ ray of 23.87 keV. The splitting has the sign of eQVzz, for the excited level's tabulated quadrupole moment Q of −132 mb (Stone, IAEA, INDC(NDS)-0833, 2021). A site's number counts its element's sites in the structure's order.", "The isomer shift is against CaSnO₃ or SnO₂, from the density at the nucleus by a straight line that is fitted to the measured shifts of 27 sites. How well it ranks similar crystals hasn't been tested.", "Spin–orbit coupling is left out, which can move the gradients at and beside Sn. In our tests it moved some heavy elements' by next to nothing, and Bi's in Bi₂Se₃ by over half."], "structure": {"origin_choice": 2, "cell": {"a": 6.02, "b": 11.258, "c": 6.172}, "sites": [["Ca", "2a", 0.25, 0.25, 0.0439], ["Ca", "4e", 0.25, 0.5101, 0.6614], ["Ni", "2b", 0.25, 0.75, 0.8267], ["Sn", "4e", 0.25, 0.6004, 0.1441], ["Sn", "4f", 0.0074, 0.25, 0.5123]], "relaxed_in": "r²SCAN", "starting_structure": "a calculated one from the Alexandria database"}, "values": {"sites": {"Sn1": {"isomer_shift_mm_per_s": 2.14, "quadrupole_splitting_mm_per_s": 1.86, "Vzz_1e21_V_per_m2": -21.9, "asymmetry": 0.39, "Vzz_axis": "towards a neighbouring Ni"}, "Sn2": {"isomer_shift_mm_per_s": 2.05, "quadrupole_splitting_mm_per_s": -1.18, "Vzz_1e21_V_per_m2": 13.6, "asymmetry": 0.52, "Vzz_axis": "at 79° to its shortest bond (to Ni)"}}, "mean_isomer_shift_mm_per_s": 2.09}, "ground_state": {"method": "r²SCAN", "program": "dft", "energy_above_hull_meV_per_atom": 125, "magnetic_order": "none"}, "notes_on_the_results": {"notes": ["By Löwdin's projections, Sn1's valence shell holds 1.52 s and 2.97 p electrons, of which the p orbital along the axis of Vzz holds 1.15 electrons, and the two across it 0.91 each on average; Sn2's valence shell holds 1.43 s and 2.95 p electrons, of which the p orbital along the axis of Vzz holds 0.81 electrons, and the two across it 1.07 each on average. These counts move charge from anions to cations, so they compare only between sites with like neighbours, and to about 0.03 electron. In our tests such counts followed large changes of a gradient, but not always those of about 10%. In a few test crystals an s electron was worth about +3.6 mm/s of shift, and a p electron −0.4."]}, "run_times": {"this_property": ["r²SCAN single point with electric field gradients, 2 runs (16 atoms): 25 s (192 k-points) and 31 s (448 k-points) on 16 vCPUs (Intel Xeon).", "r²SCAN single point (16 atoms, 216 k-points): 35 s on 16 vCPUs (Intel Xeon).", "Together these used 24 vCPU-minutes."]}}